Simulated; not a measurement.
{"title": "A matched pair for the selective deposition of Co: CoCp₂, with no inhibitor, on Mo(110) and on SiO₂", "precursor": "CoCp₂ [bis(cyclopentadienyl)cobalt]", "co-reactant": "H₂ [hydrogen]", "series": ["Selective deposition: CoCp₂ [bis(cyclopentadienyl)cobalt], with no inhibitor, on two surfaces. The first is each member in turn, and the second is amorphous SiO₂ with 4.1 OH per nm²", "Selective deposition: each precursor, with no inhibitor, on two surfaces. The first is bare Mo(110), and the second is amorphous SiO₂ with 4.1 OH per nm²"], "method": "Plane-wave PAW DFT, on periodic slabs. Learned potentials quenched any glass and proposed the poses and paths, and r²SCAN+rVV10 refined the lowest, so it gives the structures, bond lengths and charges. The other functionals' energies are single points on those structures, with hybrids only where the slab has a gap. A lower pose or path may exist, and only a few sorts of first reaction were searched.", "known_errors": "Such calculations failed our test of whether they predict a measured selectivity. A kinetic rule, which we fixed beforehand, turned their energies into a call of growth on one surface, on the other, or with no selectivity. It was right for 22 of 50 published cases (44%), where always saying “no selectivity” is right for 25. Of the 25 selective cases it got 6 and had 3 backwards, and it called 9 of the other 25 selective. Where all the functionals agreed it was right for 19 of 38. On 24 further cases it got 11, as does that same guess. This tests the slabs, the energies and that rule together, and says nothing of any one energy's accuracy. The simpler comparisons of rates that are given here weren't tested themselves, and neither they nor the methods' agreement should be read as a forecast of whether or where a film grows. Each surface is one small, ideal patch, which is taken to stay as it is. A rate is that of the most reactive site that was found, however scarce, so a face with few such sites can seem as reactive as one with many. Steps, grain boundaries, dirt, later reactions, the precursor's decomposition in the gas and the growth of nuclei are left out, so a ratio of first steps' rates isn't a film's selectivity. This method's transition states missed our check against measurements: r²SCAN+rVV10 put 18 of 19, mostly of small molecules on silicon and metals, lower against the gas than experiments do, and was off by 0.38 eV on average (76% of their mean size, or 3.7 decades in a rate at 250 °C), and rev-vdW-DF2 by 0.30 eV (59%). A second check judged r²SCAN+rVV10's mean errors by pass marks that we fixed beforehand. Its measurements are mostly of small molecules, and its desorptions mostly of weakly bound ones, near 200 K. The 55 free-energy barriers to desorption from metals were 22% off, mostly too high, which passes, but is no better than guessing one value for all (rev-vdW-DF2 was 30% off, mostly too low, and misses). Without Au and Ag r²SCAN+rVV10's error is 32%, which would miss. The 31 on bare oxides and graphite were 18% off, which passes (rev-vdW-DF2 was 29% off, and misses). The 20 prefactors of desorption were 1.5 decades off, mostly too high, which only just passes, but is no better than guessing one value for all. The 16 free-energy barriers to a first reaction on metals were 26% off, mostly too low, which misses (rev-vdW-DF2 was 26% off, mostly too low, and misses). The 14 free-energy barriers to a layer's decomposition on metals were 51% off, mostly too high, which misses, and is no better than guessing one value for all (rev-vdW-DF2 was 50% off, and misses). The worst was four times too high, in a perfect layer that left its fragments no free site, and 3 more layers gave no value. The 10 chances that a precursor reacts at a collision were 4.2 decades off, too high in 8, which misses, and is no better than guessing one value for all (rev-vdW-DF2 was 4.0 decades off, too high in 8, and misses). About half of those references are our estimates from the dose that saturates a face, whereas the calculation is for its best site. The 12 chances that H₂ or CH₄ reacts at a collision with a metal were 1.6 decades off, too high in 12, which passes (rev-vdW-DF2 was 1.0 decades off, too high in 10, and passes). The 43 full layers' densities were 27% off, which misses. On metals the outcome was right for 42 of 43 molecules that react on heating, and 18 of 27 that leave whole, which misses. Another 5 of its slowest cases hadn't ended. No rate was checked for a precursor of Mo, Ru or Hf, on a native oxide, or for any precursor on a layer. The SiO₂ slab isn't in its lowest form. The values here count from the slab as it was prepared, unless they say otherwise.", "definitions": "Energies are electronic ones, in eV, with no zero-point term. A binding energy, a top and a reaction energy count from the surface and the molecule apart, and are negative where they lie lower. A reaction's top is its highest saddle, or what stands in for one, and its products may lie higher still. Its barrier is that top above the whole molecule's bound state, as it's given. No barrier was searched between that state and the gas or a path's start, so the desorption barrier is taken as the binding's size. A reaction's values are those of the site where its path was followed, and its product may lie lower at another. A table of the fastest reaction's rates takes each method's own fastest at each temperature. A star marks what is bound to the surface, and ·H a molecule or ligand that has taken up a hydrogen.", "rates": {"about": "Rates are by transition-state theory, from each named method's energies on r²SCAN+rVV10's structures, with a value for each temperature. The spread is the range of the methods' logarithms. rev-vdW-DF2 and optB88-vdW are close kin, so their agreement shows little. Gases are ideal, with their translation, rigid rotation, symmetry number and spin. Calculated vibrations are r²SCAN+rVV10's harmonic ones, of the whole molecule and of the surface's light atoms that it engages. A small imaginary one counts as real, and any under 50 cm⁻¹ is raised to that. Estimated vibrations come from a rule of ours, which turns a gas's rigid motions into soft vibrations and is fitted to calculated ones, so their prefactors are only typical ones. On 919 calculated states, most of them outside that fit, it misses the free energy's thermal part by 12% on average (about 13-fold in a rate at 280 °C), and by far more with bulky ligands, so it's shifted to match a like calculated state where there is one. Where H₂ meets a precursor's fragment, the estimate for a top or an added product is instead the median of the like calculated ones, which misses those by 7% on average. Every site is taken to cover 0.2 nm², to match the calculated one, to ignore its neighbours and to trap each molecule that strikes it while it's empty. Desorption follows from that by detailed balance. “At once” marks a constant over kT/h, about 10¹³ s⁻¹, where this theory fails and no spread is given. A reaction's rate is how fast an unreacted site is converted for good, if that were its only reaction. A product can fall back until its by-product leaves, or until a further step uses it up, which is assumed to take a second. Only the time that a site spends unreacted is counted, so a rate can exceed that step's. An H atom that splits off an arriving molecule on a metal is assumed not to return. The rate includes the wait for a molecule, so it can't exceed the collisions, and methods that all reach that limit may still differ on the barrier. Tunnelling, other conformers and a weakly bound molecule's free gliding are left out, so the spread isn't the whole error. These are single steps on an ideal face, and not rates of growth.", "celsius": [150, 250, 350], "pressures_Pa": {"precursor": 10, "co-reactant": 100}}, "surfaces": {"Mo(110)": {"is": "bare Mo(110)", "work_function_eV": {"r²SCAN+rVV10": 4.74}}, "SiO₂": {"is": "amorphous SiO₂ with 4.1 OH per nm²", "note": "This is one patch of 1.5 nm² of one glass, whose sites differ from each other and from other patches'. It has strained small rings, and hollows about 5 Å deep.", "slab's_band_edges_from_the_vacuum_eV": {"r²SCAN+rVV10": {"highest_filled": -8.15, "lowest_empty": -1.93}, "HSE06-D3(BJ)": {"highest_filled": -9.09, "lowest_empty": -1.75}}}}, "precursor_on_the_clean_surfaces": {"Mo(110)": {"doubts": ["Some of these results are doubtful; see the notes after them."], "whole_molecule": {"shortest_distances_Å": {"its Co to the face's Mo": 2.34, "its C to the face's Mo": 2.15}, "its_most_stretched_bond": "Co–C, by 67%", "bader_charge_of_the_bound_molecule_e": -2.08, "binding_energy_eV": {"r²SCAN+rVV10": -4.42, "rev-vdW-DF2": -4.32, "optB88-vdW": -4.03, "spread": "0.39 eV (9%)"}, "vibrations": "calculated", "desorption": {"log10_prefactor_per_second_at_250_C": 20.2, "log10_rate_constant_per_second": {"r²SCAN+rVV10": [-33.7, -23.4, -16.4], "rev-vdW-DF2": [-32.5, -22.4, -15.6], "optB88-vdW": [-29.1, -19.6, -13.3], "spread": [4.6, 3.8, 3.1]}}}, "fastest_reaction_by_r²SCAN+rVV10_at_250_C": {"equation": "CoCp₂ → C₁₀H₉Co* + H*, by C–H scission", "doubts": ["Some of these results are doubtful; see the notes after them."], "sort": "scission of one of its C–H bonds", "lengths_at_its_top_Å": {"C–H, parting": 1.58}, "bader_charge_of_the_gas's_atoms_at_its_end_e": -2.69, "barrier_eV": {"r²SCAN+rVV10": 0.49, "optB88-vdW": 0.55}, "reaction_energy_eV": {"r²SCAN+rVV10": -4.95, "rev-vdW-DF2": -4.78, "optB88-vdW": -4.45, "spread": "0.50 eV (10%)"}, "vibrations": "calculated", "log10_prefactor_per_second_at_250_C": 13.2, "notes_on_the_results": {"doubts": ["On its path the molecule comes near its periodic image, so the values include that contact.", "Its reaction energy is that of a lower form of the product, to which no way was calculated."]}}, "log10_rate_of_the_fastest_reaction_per_site_per_second": {"r²SCAN+rVV10": [4.3, 4.2, 4.2], "rev-vdW-DF2": [4.3, 4.2, 4.2], "optB88-vdW": [4.3, 4.2, 4.2], "spread": [0.0, 0.0, 0.0]}, "other_reactions": [{"equation": "CoCp₂ → Co(C₅H₅)* + C₅H₅*", "doubts": ["Some of these results are doubtful; see the notes after them."], "r²SCAN+rVV10": {"reaction_energy_eV": -5.03}, "notes_on_the_results": {"doubts": ["Its top is a constrained structure, and no saddle.", "On its path the molecule comes near its periodic image, so the values include that contact."]}}], "notes_on_the_results": {"doubts": ["The bound molecule comes within 2.8 Å of its periodic image, so its energy includes that contact.", "The bound molecule has a bond far longer than in the gas (Co–C, by 67%), so it's only loosely called whole. Its binding, and the barriers that count from it, are those of a molecule that has already opened or partly come apart."]}}}, "co_reactant_on_the_clean_surface": {"Mo(110)": {"whole_molecule": {"shortest_distances_Å": {"its H to the face's Mo": 1.88}, "its_most_stretched_bond": "H–H, by 17%", "bader_charge_of_the_bound_molecule_e": -0.17, "binding_energy_eV": {"r²SCAN+rVV10": -0.5, "rev-vdW-DF2": -0.4, "optB88-vdW": -0.35, "spread": "0.15 eV (30%)"}, "vibrations": "calculated", "desorption": {"log10_prefactor_per_second_at_250_C": 14.5, "log10_rate_constant_per_second": {"r²SCAN+rVV10": [9.2, 10.2, 10.9], "rev-vdW-DF2": [10.3, 11.1, 11.7], "optB88-vdW": [10.9, 11.6, 12.1], "spread": [1.7, 1.4, 1.2]}}}, "fastest_reaction_by_r²SCAN+rVV10_at_250_C": {"equation": "H₂ → H* + H*", "sort": "scission of its H–H bond", "lengths_at_its_top_Å": {"H–H, parting": 1.06}, "bader_charge_of_the_gas's_atoms_at_its_end_e": -0.98, "barrier_eV": {"r²SCAN+rVV10": 0.05, "rev-vdW-DF2": 0.07, "optB88-vdW": 0.08, "spread": "0.03 eV"}, "top_eV": {"r²SCAN+rVV10": -0.45, "rev-vdW-DF2": -0.34, "optB88-vdW": -0.27, "spread": "0.18 eV (40%)"}, "reaction_energy_eV": {"r²SCAN+rVV10": -1.62, "rev-vdW-DF2": -1.41, "optB88-vdW": -1.33, "spread": "0.29 eV (18%)"}, "vibrations": "calculated"}, "log10_rate_of_the_fastest_reaction_per_site_per_second": {"r²SCAN+rVV10": [6.3, 6.2, 6.2], "rev-vdW-DF2": [6.3, 6.2, 6.1], "optB88-vdW": [6.2, 6.2, 6.1], "spread": [0.1, 0.0, 0.1]}}}, "comparison": {"about": "These are calculated steps on ideal slabs, and no forecast of whether or where a film grows, even where the methods agree. A rule that we built on such steps called 22 of 50 published cases of selective deposition rightly (44%), where always saying “no selectivity” gets 25. What follows comes from the same states as the rates above. The precursor's uptake is how often an empty site gains it for at least a second. Where the bound molecule stays that long, every collision is assumed to count, less any that a calculated saddle before that state turns back. Otherwise it's the collisions times the chance of its likeliest reaction that leaves its central atom there. It has a range where a product can fall back or carry that atom off, or where the whole molecule, if it ignored its neighbours, would fill most sites but leaves within a second, as the further step that uses that state up takes a second or no time. Where r²SCAN+rVV10 has a by-product leave within that second, its calculated exit is the further step, and gives no range.", "log10_of_the_precursor's_uptake_on_Mo(110)_over_that_on_SiO₂": {"r²SCAN+rVV10": [5.8, 5.3, 5.2], "rev-vdW-DF2": [11.5, 9.1, 7.5], "optB88-vdW": [7.1, 5.6, 4.6], "spread": [5.7, 3.8, 2.9]}, "at_250_C": "By r²SCAN+rVV10, on Mo(110) the precursor binds by 4.4 eV and stays, and is assumed to be taken up at every collision, which is an upper limit, as any barrier on its way in is left out. On Mo(110) its bound state already has a bond far longer than in the gas, and so is partly reacted. On SiO₂ the precursor is taken up by reacting (O–H* + CoCp₂ → O–Co(C₅H₅)* + CpH), at about 10^-1 s⁻¹. Its calculated uptake is at least tenfold faster on Mo(110) by all 3 methods."}, "run_times": {"about": "Measured hours of all the calculations that this pair draws on, most of which other records share. A card is a GPU.", "programs": ["dft", "dft", "PET-MAD-S 1.6.0", "simple-dftd3 1.7"], "r²SCAN+rVV10": {"core_hours": 1423.61}, "rev-vdW-DF2": {"core_hours": 39.57}, "optB88-vdW": {"core_hours": 45.88}, "HSE06-D3(BJ)": {"core_hours": 49.64}, "ωB97M-V": {"core_hours": 105.04}, "searches, and other runs": {"core_hours": 174.87, "card_hours": 0.09}}}